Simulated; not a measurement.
{"formula": "AgAlP2S6", "space_group": "Fdd2", "property": "point defect", "of": {"defect": "P vacancy"}, "method": {"name": "HSE06 supercell at one k-point, with the atoms held where r²SCAN left them after a search in PBEsol, and corrected for its size", "program": "VASP 6.6.1, with our DFT code for the band gap and the permittivities, and pydefect 0.10.1 for the correction", "known_error": "This sort of defect wasn't checked systematically, but donors' levels deeper than 0.1 eV were 0.3 eV from measured ones on average, and anion vacancies' 0.5 eV; it binds localised holes less deeply than our study in r²SCAN, by up to 2 eV in the widest gaps."}, "notes": ["Charges from +3 to −1 were calculated, in a supercell of 60 atoms whose images lie 10.8 Å apart. There, at one mean-value k-point, away from Γ, VASP relaxed 16 defect structures with PBEsol, and then, with r²SCAN, the best at each charge that the defect held. A relaxation stops, often at its first step in the second functional, once it is predicted to gain under 4 meV more in the first or 8 meV in the second, and that gain is counted. One that runs out of steps may have up to 50 meV left. The size correction (after Kumagai and Oba) uses a static permittivity of 7.4 to 12.9 by axis.", "Only the nearest neighbours are listed, so longer bonds may be left out.", "The remaining notes are on the crystal's structure and ground state.", "r²SCAN puts Cu's and Ag's filled d levels too high, so such a compound's gap is typically 0.6 to 1.1 eV too narrow, and can close."], "caution": "Some of these results are doubtful; see the notes after them.", "structure": {"cell": {"a": 7.941, "b": 10.835, "c": 20.786}, "sites": [["Ag", "8a", 0, 0, 0], ["Al", "8a", 0, 0, 0.3304], ["P", "16b", 0.1132, 0.4408, 0.671], ["S", "16b", 0.0054, 0.2762, 0.8421], ["S", "16b", 0.0205, 0.2442, 0.5043], ["S", "16b", 0.0297, 0.265, 0.6643]], "relaxed_in": "r²SCAN", "starting_structure": "a guess, made by putting other elements into another crystal's structure, and relaxing or resizing it with learned potentials"}, "values": {"host_band_gap_eV": 3.16, "stable_charges": null, "transition_levels": [{"charges": "+1/0", "above_valence_band_eV": 1.31, "below_conduction_band_eV": 1.85}, {"charges": "0/-1", "above_valence_band_eV": 1.46, "below_conduction_band_eV": 1.71}]}, "ground_state": {"method": "r²SCAN", "program": "our DFT code", "energy_above_hull_meV_per_atom": 0, "magnetic_order": "none"}, "notes_on_the_results": {"notes": ["VASP then ran HSE06 on four of the defect's structures and on the perfect cell, with the atoms held. Those are the states that were stable in r²SCAN or might become so, and the hybrid hasn't tested any other charge. The valence-band top is the perfect cell's highest level, moved by r²SCAN's step from its k-point to the true top, and the gap of 3.2 eV is HSE06's by our DFT code.", "The study in r²SCAN has these doubts. A separate search, for the crystal's doping limits, found this defect lower, with a formation energy at the valence-band top of 6.76 eV at a charge of −2, 8.92 eV at −3, 12.02 eV at −4 and 15.34 eV at −5. So which charges are stable isn't settled, nor is any level or energy that this undercuts. By this method a hole also traps itself in the perfect crystal, by perhaps 0.26 eV, so no more than the rest of its depth binds it to the defect. The hybrid ran only on its structures, so a level beside a charge of −2, −3, −4 and −5 isn't settled here either.", "As the Fermi level rises through the gap, the defect's charge seems to go from +1 to 0, then −1. (+1/0) lies 1.31 eV above the valence-band top and 1.85 eV below the conduction-band bottom. (0/−1) lies 1.46 eV above the valence-band top and 1.71 eV below the conduction-band bottom.", "Counting from the valence-band top, the study from r²SCAN's energies, in the same gap, has (+1/0) unsettled at 0.94 eV; (0/−1) at 1.68 eV. That study's energy at a charge of 0 isn't plain r²SCAN's, whose self-interaction tends to spread a carrier. The trapped hole's energy is taken from its orbital, as calculated in the same structure without that carrier.", "At a charge of +1, one S atom nearby moves 1.2 Å towards the site, and then has 1 S at 2.07 Å and 1 P at 2.18 Å, while 2 other S atoms move 0.7 to 1.0 Å, and 4 atoms have between them formed 2 S–S bonds of 2.07 Å and 1 P–S bond of 2.18 Å. At a charge of 0, with one unpaired electron and 77% of the atoms' spin on two S, one S atom nearby moves 1.0 Å, and then has 1 P at 2.07 Å and 1 Al at 2.37 Å, while 3 other S atoms move 0.5 to 0.8 Å, and 4 atoms have between them formed 1 S–S bond of 2.01 Å and 1 P–S bond of 2.07 Å. At a charge of −1, one S atom nearby moves 1.0 Å, and then has 1 P at 2.08 Å and 1 Al at 2.34 Å, while 2 other S atoms move 0.5 to 0.7 Å, and 4 atoms have between them formed 1 P–S bond of 2.08 Å and 1 S–S bond of 2.13 Å.", "With self-interaction taken out, the study in r²SCAN traps a hole 1.68 eV from the valence-band top, at a charge of 0. Methods can differ by half an eV or more on such a carrier, even on one structure.", "The charge 0 is stable by only 0.07 eV, which is within this method's error, so it may not be stable at all. HSE06 often makes so wide a gap too narrow, by a few tenths of an eV or, in the widest, by over 2 eV, so levels may lie further from one edge or both than is given, and one just inside the true gap may be missed.", "The remaining notes are on the crystal's structure and ground state.", "Only estimates put some other structures of this formula higher, so one may still be lower. They rest on stored DFT results in our DFT code's r²SCAN+rVV10, shifted by a fit to the scale of our DFT code's r²SCAN. Only the shift depends on structures that a learned potential relaxed."]}, "run_times": {"this_property": ["Our DFT code, r²SCAN single point (20 atoms, 32 k-points): 20 s on 4 vCPUs (Intel Xeon).", "Our DFT code, HSE06 single point with band energies (20 atoms, 32 k-points, bands at 1 k-point): 3.0 min on 16 vCPUs (Intel Xeon).", "Our DFT code, r²SCAN single point with band energies (20 atoms, 63 k-points, bands at 4 k-points): 21 s on 4 vCPUs (Intel Xeon).", "Our DFT code, r²SCAN DFPT Γ-point phonons, permittivity and Born charges with their ground state (20 atoms, 32 k-points, further k-points of its own for the field's response): 69 s on 16 vCPUs (Intel Xeon).", "pydefect, finite-size charge corrections, 33 runs: 2 to 4 s each on 4 vCPUs, summing to 93 s.", "Its runs, timed or not, include those on the perfect crystal, and the semilocal search for the defect's structures."]}}